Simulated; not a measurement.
{"formula": "K2Pb(OH)6", "space_group": "R-3", "property": "infrared spectrum", "method": {"name": "r²SCAN, from the harmonic vibrations at Γ and the Born charges", "program": "dft", "known_error": "In our tests of r²SCAN on 200 measured infrared and Raman lines of 41 crystals, half of the frequencies were within 1.6% and nine in ten within 7%, soft ones worst, but no intensity was compared with a measurement."}, "notes": ["By symmetry, the optical modes are 7Ag + 7Eg, seen in Raman spectra alone; and 7Au + 7Eu, seen in infrared spectra alone.", "Only a few kinds of bond are examined in naming a mode's motion, so it may also stretch others.", "The lines are at their harmonic, transverse frequencies. Stability away from Γ wasn't calculated. Intensities are areas, averaged over directions and for a mole of the formula as it's written. A relative one has the largest as 100, and is null where symmetry forbids the line. Brackets give the direction of the field that is absorbed. Only the main shares of the kinetic energy are given.", "Harmonic stretches of bonds to H lie several per cent above the real ones.", "The values leave out spin–orbit coupling.", "The remaining notes are on the crystal's structure and ground state.", "The gap in r²SCAN is typically 20 to 30% too narrow, by our tests."], "structure": {"cell": {"a": 6.641, "c": 12.839}, "sites": [["K", "6c", 0, 0, 0.2875], ["Pb", "3a", 0, 0, 0], ["O", "18f", 0.0293, 0.4472, 0.762], ["H", "18f", 0.0018, 0.449, 0.1953]], "relaxed_in": "r²SCAN", "starting_structure": "a calculated one from the Materials Project"}, "values": {"infrared_active_lines": 14, "strongest_line_cm-1": 3425, "its_intensity_km_per_mol": 4745, "total_intensity_km_per_mol": 11624, "highest_polar_longitudinal_frequency_cm-1": 3521, "lines": [{"frequency_cm-1": 97, "symmetry": "Eu (⊥ c)", "relative_intensity": 2, "raman_active": false, "kinetic_energy": "K 67%, O 18%"}, {"frequency_cm-1": 98, "symmetry": "Eg", "relative_intensity": null, "raman_active": true, "kinetic_energy": "K 75%, O 24%"}, {"frequency_cm-1": 115, "symmetry": "Ag", "relative_intensity": null, "raman_active": true, "kinetic_energy": "K 95%"}, {"frequency_cm-1": 115, "symmetry": "Au (∥ c)", "relative_intensity": 0, "raman_active": false, "kinetic_energy": "K 67%, Pb 27%"}, {"frequency_cm-1": 143, "symmetry": "Ag", "relative_intensity": null, "raman_active": true, "kinetic_energy": "O 94%", "motion": "shifts OH groups"}, {"frequency_cm-1": 167, "symmetry": "Eg", "relative_intensity": null, "raman_active": true, "kinetic_energy": "O 74%, K 24%", "motion": "shifts OH groups"}, {"frequency_cm-1": 168, "symmetry": "Eu (⊥ c)", "relative_intensity": 2, "raman_active": false, "kinetic_energy": "O 84%", "motion": "shifts OH groups"}, {"frequency_cm-1": 196, "symmetry": "Au (∥ c)", "relative_intensity": 10, "raman_active": false, "kinetic_energy": "O 82%", "motion": "shifts OH groups"}, {"frequency_cm-1": 227, "symmetry": "Eu (⊥ c)", "relative_intensity": 9, "raman_active": false, "kinetic_energy": "O 71%, Pb 22%", "motion": "shifts OH groups"}, {"frequency_cm-1": 243, "symmetry": "Ag", "relative_intensity": null, "raman_active": true, "kinetic_energy": "O 94%", "motion": "shifts OH groups"}, {"frequency_cm-1": 269, "symmetry": "Eg", "relative_intensity": null, "raman_active": true, "kinetic_energy": "O 91%", "motion": "shifts OH groups"}, {"frequency_cm-1": 282, "symmetry": "Au (∥ c)", "relative_intensity": 0, "raman_active": false, "kinetic_energy": "O 87%", "motion": "shifts OH groups"}, {"frequency_cm-1": 368, "symmetry": "Eg", "relative_intensity": null, "raman_active": true, "kinetic_energy": "O 97%", "motion": "shifts OH groups"}, {"frequency_cm-1": 405, "symmetry": "Au (∥ c)", "relative_intensity": 7, "raman_active": false, "kinetic_energy": "O 87%", "motion": "shifts OH groups"}, {"frequency_cm-1": 451, "symmetry": "Eu (⊥ c)", "relative_intensity": 13, "raman_active": false, "kinetic_energy": "O 89%", "motion": "shifts OH groups"}, {"frequency_cm-1": 478, "symmetry": "Ag", "relative_intensity": null, "raman_active": true, "kinetic_energy": "O 96%", "motion": "shifts OH groups"}, {"frequency_cm-1": 706, "symmetry": "Ag", "relative_intensity": null, "raman_active": true, "kinetic_energy": "H 97%", "motion": "turns OH groups"}, {"frequency_cm-1": 744, "symmetry": "Eu (⊥ c)", "relative_intensity": 6, "raman_active": false, "kinetic_energy": "H 97%", "motion": "turns OH groups"}, {"frequency_cm-1": 823, "symmetry": "Eg", "relative_intensity": null, "raman_active": true, "kinetic_energy": "H 95%", "motion": "turns OH groups"}, {"frequency_cm-1": 857, "symmetry": "Au (∥ c)", "relative_intensity": 0, "raman_active": false, "kinetic_energy": "H 93%", "motion": "turns OH groups"}, {"frequency_cm-1": 1001, "symmetry": "Eg", "relative_intensity": null, "raman_active": true, "kinetic_energy": "H 96%", "motion": "turns OH groups"}, {"frequency_cm-1": 1009, "symmetry": "Au (∥ c)", "relative_intensity": 12, "raman_active": false, "kinetic_energy": "H 97%", "motion": "turns OH groups"}, {"frequency_cm-1": 1042, "symmetry": "Eu (⊥ c)", "relative_intensity": 8, "raman_active": false, "kinetic_energy": "H 96%", "motion": "turns OH groups"}, {"frequency_cm-1": 1098, "symmetry": "Ag", "relative_intensity": null, "raman_active": true, "kinetic_energy": "H 96%", "motion": "turns OH groups"}, {"frequency_cm-1": 3407, "symmetry": "Ag", "relative_intensity": null, "raman_active": true, "kinetic_energy": "H 94%", "motion": "stretches O–H"}, {"frequency_cm-1": 3425, "symmetry": "Eu (⊥ c)", "relative_intensity": 100, "raman_active": false, "kinetic_energy": "H 94%", "motion": "stretches O–H"}, {"frequency_cm-1": 3446, "symmetry": "Eg", "relative_intensity": null, "raman_active": true, "kinetic_energy": "H 94%", "motion": "stretches O–H"}, {"frequency_cm-1": 3468, "symmetry": "Au (∥ c)", "relative_intensity": 76, "raman_active": false, "kinetic_energy": "H 94%", "motion": "stretches O–H"}]}, "ground_state": {"method": "r²SCAN", "program": "dft", "energy_above_hull_meV_per_atom": 0, "magnetic_order": "none"}, "notes_on_the_results": {"notes": ["The Born charges, as means over directions and each element's atoms, are 1.18 for K, 3.67 for Pb, −1.55 for O and 0.54 for H. A line's dipole needn't follow from the mean Born charges, since their principal values run from −2.08 to −1.17 for O and from 0.19 to 1.14 for H."]}, "run_times": {"this_property": ["r²SCAN DFPT Γ-point phonons, permittivity and Born charges with their ground state (15 atoms, 80 k-points, further k-points of its own for the field's response): 22 s on 16 vCPUs (AMD EPYC)."]}}